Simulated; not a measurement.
{"formula": "SrPt2AlSi", "space_group": "P4/nmm", "property": "electric field gradients and quadrupole couplings", "method": {"name": "r²SCAN", "program": "dft", "known_error": "These runs use's own PAW data, which differ from the ground state's."}, "notes": ["The gradients are for atoms at rest. Vzz is the tensor's principal value of largest size. A coupling is the size of eQVzz/h, for the isotope's tabulated quadrupole moment Q (Stone, IAEA, INDC(NDS)-0833, 2021). A site's number counts its element's sites in the structure's order.", "Spin–orbit coupling is left out, which can move the gradients at and beside Pt. In our tests it moved some heavy elements' by next to nothing, and Bi's in Bi₂Se₃ by over half."], "caution": "Some of these results are doubtful; see the notes after them.", "structure": {"origin_choice": 2, "cell": {"a": 4.28, "c": 10.356}, "sites": [["Sr", "2c", 0.25, 0.25, 0.2446], ["Pt", "2a", 0.75, 0.25, 0], ["Pt", "2c", 0.25, 0.25, 0.6378], ["Al", "2b", 0.75, 0.25, 0.5], ["Si", "2c", 0.25, 0.25, 0.8796]], "relaxed_in": "r²SCAN", "starting_structure": "a calculated one from the Open Quantum Materials Database"}, "values": {"sites": {"Sr": {"Vzz_1e21_V_per_m2": 2.73, "asymmetry": 0.0, "isotope": "87Sr", "quadrupole_coupling_size_MHz": 20.1, "highest_NQR_line_MHz": 3.36}, "Pt1": {"Vzz_1e21_V_per_m2": 7.53, "asymmetry": 0.0, "Vzz_axis": "along c"}, "Pt2": {"Vzz_1e21_V_per_m2": -12.5, "asymmetry": 0.0, "Vzz_axis": "along c (towards a neighbouring Si)"}, "Al": {"Vzz_1e21_V_per_m2": -0.77, "asymmetry": 0.0, "isotope": "27Al", "quadrupole_coupling_size_MHz": 2.73, "highest_NQR_line_MHz": 0.818}, "Si": {"Vzz_1e21_V_per_m2": -0.77, "asymmetry": 0.0}}}, "ground_state": {"method": "r²SCAN", "program": "dft", "energy_above_hull_meV_per_atom": 68, "magnetic_order": "none"}, "notes_on_the_results": {"notes": ["By Löwdin's projections in the DFT code, Pt1's d orbitals hold 8.99 electrons, and dxy + dx²−y² − (dxz + dyz)/2 − dz² is −0.05, with z along the axis of Vzz; Pt2's d orbitals hold 9.06 electrons, and dxy + dx²−y² − (dxz + dyz)/2 − dz² is +0.07, with z along the axis of Vzz. These counts move charge from anions to cations, so they compare only between sites with like neighbours, and to about 0.03 electron. A positive imbalance makes Vzz more positive, but uneven p orbitals, which aren't counted, often outweigh it.", "The gradient at Pt1 and Pt2 is what is left of large parts that cancel.", "At Sr, Al and Si, a coarser mesh of k-points may change the gradient by up to a quarter, or by 0.04 × 10²¹ V/m² where it is small.", "We haven't compared a gradient at Pt1 and Pt2 with measurement, so the known error doesn't cover it."]}, "run_times": {"this_property": ["r²SCAN single point with electric field gradients (10 atoms, 2,048 k-points): 57 s on 4 vCPUs (Intel Xeon).", "r²SCAN single point with electric field gradients on a coarser k-mesh as a check (10 atoms, 968 k-points): 57 s on 4 vCPUs (Intel Xeon).", "r²SCAN single point (10 atoms, 486 k-points): 18 s on 4 vCPUs (AMD EPYC).", "Together these used 8.8 vCPU-minutes."]}}